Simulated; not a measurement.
{"formula": "LaCuOS", "space_group": "P4/nmm", "property": "lattice thermal conductivity", "of": {"temperature_K": 300}, "method": {"name": "the phonons' Boltzmann equation with three-phonon, four-phonon and isotope scattering, and wave-like tunnelling between branches, on forces from r²SCAN", "program": "The DFT code, phono3py 4.13 and FourPhonon 1.3, with our own scripts for the force constants", "known_error": "In our tests near 300 K, some in PBEsol, crystals that were too anharmonic for this method or had imaginary modes came out at 0.3 to 4 times the measured value."}, "notes": ["Wavevectors q are in the reciprocal axes of the conventional cell.", "The remaining notes are on the crystal's structure and ground state.", "r²SCAN puts Cu's and Ag's filled d levels too high, so such a compound's gap is typically 0.6 to 1.1 eV too narrow, and can close."], "caution": "Some of these results are doubtful; see the notes after them.", "structure": {"origin_choice": 2, "cell": {"a": 3.98, "c": 8.536}, "sites": [["La", "2c", 0.25, 0.25, 0.3515], ["Cu", "2a", 0.75, 0.25, 0], ["O", "2b", 0.75, 0.25, 0.5], ["S", "2c", 0.25, 0.25, 0.8419]], "relaxed_in": "r²SCAN", "starting_structure": "a measured one from the Crystallography Open Database"}, "values": {"conductivity_W_per_m_K": null}, "ground_state": {"method": "r²SCAN", "program": "dft", "energy_above_hull_meV_per_atom": 0, "magnetic_order": "none"}, "notes_on_the_results": {"notes": ["The conductivity isn't settled, since at 300 K the calculated widths of its phonons are on average 13.2% of their frequencies, and we trust this perturbation theory only up to 8%. Without four-phonon scattering, whose calculated rates are unsure once they are so high, the mean width would be 6.8%. The fitted force constants give no imaginary phonon.", "The solution itself came to 2.90 W/(m K), as a mean over directions. That and the figures below may be far off, and count as no values. In our tests, crystals that were too anharmonic mostly came out at 0.4 to 0.9 times their measured conductivities, but CuI at 4 times. The force constants were fitted to the forces in 90 randomly displaced supercells, with Born charges found by perturbation theory with r²SCAN.", "By direction, the solution came to 3.77 W/(m K) in the plane of a and b, and 1.16 along c.", "The heat capacity is 2.21 MJ/(m³ K). In displacements as large as classical thermal motion's, the cubic forces are 18% of the harmonic ones. The strongest bonds set that figure, which says little of a loosely held atom. Over all the modes, most of which carry little heat, the phonons' widths are on average 13.2% of their frequencies, and would be 6.8% without four-phonon scattering. Four-phonon collisions make 18% of the scattering of those that carry the heat.", "Half of the heat is carried by phonons below 128 cm⁻¹, and nine tenths below 407, in a spectrum that reaches 560. Half is carried by free paths of over 5.2 nm, in modes that hold 4.2% of the heat capacity. Half is carried by phonons that are faster than 2.7 km/s, and half by those that live longer than 1.5 ps. These medians follow whichever modes still carry the heat, so more scattering can raise them. Those figures are of the mean over directions. In the worst one, half of the heat is carried by modes that hold 0.12% of the heat capacity, and the carriers' velocities have a median component that way of 2.1 km/s, and their lifetimes a median of 13 ps. In the best, those are 3.6%, 2.4 km/s and 1.4 ps.", "By frequency, in steps of 50 cm⁻¹ from zero, the shares of the heat are 31, 9, 13, 3, 1, 1, 14, 17, 7 and 3%, with 2% above 500. By branch, counted from the lowest at each wavevector, the first 6 carry 11, 11, 12, 1, 0 and 0%, and the other 18 together 65%.", "These are the 8 modes with the largest shares of the heat on this mesh of 1,183 wavevectors, each with its number of equivalent wavevectors, its frequency, speed and lifetime, and their joint share: branch 3 at q = (1/13, 0, 0), ×4, 34 cm⁻¹, 5.1 km/s, 17 ps, 3.3%; branch 3 at q = (0, 0, 1/7), ×2, 24 cm⁻¹, 4.2 km/s, 52 ps, 2.8%; branch 3 at q = (1/13, 0, 1/7), ×8, 41 cm⁻¹, 4.5 km/s, 11 ps, 2.8%; branch 1 at q = (1/13, 0, 1/7), ×8, 21 cm⁻¹, 2.4 km/s, 31 ps, 2.1%; branch 2 at q = (1/13, 0, 0), ×4, 17 cm⁻¹, 2.5 km/s, 36 ps, 1.7%; branch 2 at q = (1/13, 0, 1/7), ×8, 22 cm⁻¹, 2.4 km/s, 18 ps, 1.3%; branch 1 at q = (1/13, 0, 0), ×4, 16 cm⁻¹, 2.5 km/s, 26 ps, 1.2%; branch 21 at q = (1/13, 0, 1/7), ×8, 376 cm⁻¹, 12 km/s, 1.1 ps, 1.0%. The modes nearest Γ also stand for the longer waves that the mesh misses, so their shares, and those of the lowest frequencies, depend on the mesh. The four-phonon rates are sampled at random, so the lifetime and share of a mode that is scattered mostly that way can be far off.", "It would be 42% higher without four-phonon scattering, the same with one isotope of each element, and 3% lower by relaxation times, which treat every collision as resisting the flow. The rise without four-phonon scattering is more than those collisions' share suggests, partly since it rests on modes with little other scattering, which are sampled coarsely. Tunnelling between modes gives 6% of it, or 0.19 W/(m K), which is left out of the shares of the heat above. Our own correction for the longest sound waves, which phono3py's mesh samples poorly, gives 7% of the conductivity. In grains of 100 nm, whose walls scatter every phonon, it is 2.50 W/(m K), or 86% as much. Of the heat in those grains, tunnelling aside, half is carried below 202 cm⁻¹ and nine tenths below 411, and the lowest three branches carry 26%. With the bulk crystal's tunnelling, the conductivity within such a grain is 3.36 W/(m K) along a, 3.36 along b and 0.78 along c. Tunnelling isn't calculated again for the mean values without four-phonon scattering, with one isotope of each element and in grains, but is held at 0.19 W/(m K).", "By the fitted force constants, the lowest optical mode at Γ is 63 cm⁻¹, moving the atoms mostly perpendicular to c, with 61% of its kinetic energy on Cu and 32% on La; and the lowest mode of the waves that double the cell, at Z, is 40 cm⁻¹, moving the atoms mostly perpendicular to c, with 87% of its kinetic energy on La. Under 40 cm⁻¹ the fit can be off by tens of cm⁻¹, and can hide a weak instability.", "At 300 K its phonons are strongly damped. Heat then also shifts their frequencies, which is left out, and can change the value by a third or more.", "A separate calculation of its harmonic spectrum, by frozen waves, found no imaginary mode at its own wavevectors."]}, "run_times": {"this_property": ["Drawing of randomly displaced supercells: 1 s on 4 vCPUs (Intel Xeon).", "r²SCAN single point, 82 runs: from 16 s (24 atoms, 12 k-points) to 61 s (40 atoms, 2×2×2 k-mesh) on 4 vCPUs (AMD EPYC), summing to 41 min.", "r²SCAN single point, 12 runs: from 11 s (24 atoms, 36 k-points) to 31 s (40 atoms, 3×3×3 k-mesh) on 16 vCPUs (AMD EPYC), summing to 3.5 min.", "r²SCAN DFPT permittivity and Born charges with their ground state (8 atoms, 100 k-points, further k-points of its own for the field's response): 58 s on 4 vCPUs (Intel Xeon).", "phono3py and FourPhonon, phonon Boltzmann transport with three-phonon scattering and randomly sampled four-phonon processes, after a fit of force constants to given forces (8 atoms, 1,183 three-phonon q-points): 2.5 min on 16 vCPUs (AMD EPYC).", "Together these used 4.4 vCPU-hours."]}}